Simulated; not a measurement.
{"formula": "PbZrO4", "space_group": "I4_1/a", "property": "band gap under pressure", "method": {"name": "r²SCAN, from cells of slightly less and more volume with the shape and atoms relaxed, at 0 K", "program": "dft", "known_error": "In our tests of r²SCAN on nine mostly stiff crystals without moments, the gap's dE/d ln V was on average 1.0 eV from the measured one and its dE/dP 7 meV per GPa, though a soft crystal's error per GPa can be many times that."}, "notes": ["The slopes leave out spin–orbit coupling, which can change them.", "The remaining notes are on the crystal's structure and ground state.", "The gap in r²SCAN is typically 20 to 30% too narrow, by our tests."], "structure": {"origin_choice": 2, "cell": {"a": 5.209, "c": 10.763}, "sites": [["Pb", "4a", 0, 0.25, 0.125], ["Zr", "4b", 0, 0.25, 0.625], ["O", "16f", 0.2166, 0.0267, 0.7816]], "relaxed_in": "r²SCAN", "starting_structure": "a calculated one from the Open Quantum Materials Database"}, "values": {"gap_slope_with_pressure_meV_per_GPa": 32.8, "gap_slope_with_log_volume_eV": -5.56, "least_direct_gap_slope_with_log_volume_eV": -5.56, "hydrostatic_bulk_modulus_GPa": 169}, "ground_state": {"method": "r²SCAN", "program": "dft", "energy_above_hull_meV_per_atom": 47, "band_gap_eV": 2.05, "band_gap_with_spin_orbit_eV": 2.07, "magnetic_order": "none"}, "notes_on_the_results": {"notes": ["With 2% less and more volume (steps of 0.02 in ln V), and the shape and atoms relaxed, the pressure changes by +3.55 and −3.21 GPa, which is a bulk modulus of 169 GPa. Each 1% of volume changes a by 0.26% and c by 0.48%.", "The r²SCAN gap changes by +111 meV when squeezed and by −111 meV when stretched, so dE/d ln V is −5.56 eV and dE/dP is 32.8 meV per GPa.", "The gap stays direct, so the least direct gap has nearly the same slope."]}, "run_times": {"this_property": ["r²SCAN relaxation in a fixed cell, 5 runs (12 atoms, 245 k-points): from 7 s (1 step) to 9 s (4 steps) on 16 vCPUs (AMD EPYC), summing to 40 s.", "r²SCAN single point with band energies, 3 runs (12 atoms, 75 k-points, bands at 24 k-points): 7 s each on 4 vCPUs (AMD EPYC), summing to 21 s.", "Together these used 12 vCPU-minutes."]}}